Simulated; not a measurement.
{"step": "SiF2* → SiF* + F*", "face": "NiSi₂(111)", "about": "Part of a network of reactions for the thermal atomic layer deposition of NiSi2 on itself. The slab was cut from the crystal at rev-vdW-DF2's lattice (a = 5.437 Å), and is 10.9 Å thick, with its lowest 50% of atoms held and Si outermost. In rev-vdW-DF2 it had the lowest surface energy of 18 endings of 9 low-index faces that aren't polar, each in its smallest cell, at chemical potentials midway between those of the film's equilibria with its two neighbouring solids. In rev-vdW-DF2's tests of this slab with Cl, CO and an adatom, a finer k-mesh than the energies' moved an energy of adsorption by up to 0.02 eV (2.5%), a wider cell (where the site was the same) by 0.009 eV (1.1%), and more held layers by 0.01 eV (1.2%), where the percentages are of those energies' mean size.", "method": "Plane-wave PAW DFT in our DFT code. rev-vdW-DF2 made the structures and vibrations, from starts that learned potentials proposed, and r²SCAN+rVV10, optB88-vdW and RPBE are single points on those structures. optB88-vdW is close kin to rev-vdW-DF2, so their agreement shows little, and RPBE has no dispersion, so it binds large fragments too weakly. A star marks what is adsorbed. Each fragment is alone in its cell on a clean face, where a film that grows is crowded and rough. Energies are electronic, with no zero-point energy unless they say so. The slab is Ni36Si72, with its lowest 54 atoms held, in a cell of 1.15 nm² by 27.5 Å, with a dipole correction. Its k-mesh is 2×2 shifted for structures and 3×3 shifted for energies, which are extrapolated from a Gaussian smearing of 0.2 eV. Each energy had a search for lower electronic states. rev-vdW-DF2's also tested for a magnet, and the other methods have spin only where it found one. Wavenumbers are with the slab held still, so by the reduced mass the stretch of a bond to one of its atoms is too low, by up to about half where that atom is much the lighter. Reactants and products are each at their lowest found, and apart, from runs that aren't among those timed here. Free molecules and solids were relaxed in rev-vdW-DF2 too, in cells and meshes of their own, and each method has one cutoff for them and the slab. Atoms count as bonded within 1.22 times the sum of their covalent radii plus 0.1 Å, and hollows of different stacking aren't told apart.", "search": "The learned potential PET-MAD began 18 scans and 40 guesses with the bonds half made, and refined the lowest, which it also tried at 24 other places. Another learned potential climbed from 32 copies of the lowest tops. DFT tried 1 of the lowest paths, and a lower one may exist. Moves between sites and conformers are taken to be faster than the step. One calculator jumped between all these structures, which is the likely cause of any warning on its trajectory's energy.", "known_errors": ["Against 15 barriers of small molecules on Ru, Rh, Ir and NiAl, derived from measurements (three are those of functionals that match molecular beams, one of them RPBE), the mean absolute error was 0.41 eV (46% of the mean size) in rev-vdW-DF2, 0.50 (55%) in r²SCAN+rVV10, 0.35 (39%) in optB88-vdW and 0.16 (18%) in RPBE. On average rev-vdW-DF2 put the 7 from the gas 0.56 eV (77%) too low, the 5 splittings on the surface 0.29 eV (31%) too low and the 3 recombinations 0.28 eV (22%) too high. In rev-vdW-DF2, 29 differences between them of over 0.2 eV (0.87 on average) were 58% off, and 86% had the right sign. So rev-vdW-DF2 missed our pass mark (0.2 eV and 25%, with differences under 50% off and 85% right in sign). RPBE met it. Trends between faces are barely tested. No measured case had a halogen, a precursor or a large ligand, or was on Mo or a silicide.", "A random 162 steps were searched again on PET-MAD alone, about three times as hard and from another seed. In rev-vdW-DF2 its top was over 0.1 eV lower (about 14% of a typical barrier) in 24, and that much higher in 11. Only 10 of the lower ones were converged saddles that lead to the products, and those were at most 0.5 eV lower.", "As a test of the program alone, VASP made r²SCAN+rVV10 single points on the same structures for 1099 steps of smaller fragments without spin. Its barriers differed from our DFT code's by a mean 0.004 eV (0.6% of their mean size), and by at most 0.03."], "outcome": "The top is a saddle that was converged on DFT's forces, with a negative curvature along its mode. DFT relaxations from its two sides gave the structures before and after it. Those could stop at 0.05 eV/Å, so either may be a shelf and no true minimum.", "top_above_the_reactants_eV": {"rev-vdW-DF2": 0.62, "r²SCAN+rVV10": 0.6, "optB88-vdW": 0.66, "RPBE": 0.71, "range": "0.11 eV, 17% of their mean size (0.06 eV without RPBE)"}, "top_above_the_free_molecule_eV": {"rev-vdW-DF2": -0.82, "r²SCAN+rVV10": -1.19, "optB88-vdW": -0.79, "RPBE": -0.38, "range": "0.81 eV, 102% of their mean size (0.40 eV without RPBE)", "signs": "agree"}, "reaction_energy_eV": {"rev-vdW-DF2": -0.02, "r²SCAN+rVV10": -0.04, "optB88-vdW": 0.0, "RPBE": -0.01, "range": "0.04 eV, of values near zero (0.04 eV without RPBE)", "signs": "too near zero to tell"}, "rates": {"about": "By transition-state theory, at kT/h over the highest in free energy of the top and the two sides, with no tunnelling, diffusion or count of equivalent paths. Where two fragments meet, a constant is per site, and is to be multiplied by both coverages. The adsorbate's atoms vibrate harmonically on a rigid slab, with imaginary modes and those under 50 cm⁻¹ raised to that, which understates the entropy of what is loosely bound.", "°C": [200, 300, 400], "forward": {"rev-vdW-DF2_zero_point_change_to_the_top_eV": -0.03, "rev-vdW-DF2_prefactor_over_the_top_at_300_°C_per_s": "2.3e+12", "log10_rate_constant_per_s": {"rev-vdW-DF2": [6.0, 7.2, 8.0], "r²SCAN+rVV10": [6.3, 7.4, 8.1], "optB88-vdW": [5.6, 6.8, 7.6], "RPBE": [5.1, 6.4, 7.3], "range": [1.2, 1.0, 0.8], "range_without_RPBE": [0.7, 0.6, 0.5]}}, "backward": {"rev-vdW-DF2_zero_point_change_to_the_top_eV": -0.01, "rev-vdW-DF2_prefactor_over_the_top_at_300_°C_per_s": "1.5e+12", "log10_rate_constant_per_s": {"rev-vdW-DF2": [5.4, 6.6, 7.4], "r²SCAN+rVV10": [5.5, 6.7, 7.5], "optB88-vdW": [5.1, 6.3, 7.2], "RPBE": [4.5, 5.9, 6.8], "range": [1.0, 0.8, 0.7], "range_without_RPBE": [0.4, 0.4, 0.3]}}, "from_the_gas": {"about": "Of an ideal gas that is trapped at every collision, and then either leaves or takes this step, on 15 sites a nm².", "collisions_per_site_and_s_at_10_Pa": [9900.0, 9000.0, 8300.0], "log10_chance_per_collision": {"rev-vdW-DF2": [0.0, 0.0, 0.0], "r²SCAN+rVV10": [0.0, 0.0, 0.0], "optB88-vdW": [0.0, 0.0, 0.0], "RPBE": [-1.1, -1.6, -1.9], "range": [1.1, 1.6, 1.9], "range_without_RPBE": [0.0, 0.0, 0.0]}}}, "in_rev-vdW-DF2": {"apart": {"SiF2*": "Si to 2 Si", "F*": "F to 1 Si", "SiF*": "Si to 1 Ni and 2 Si"}, "along_the_path": {"before": {"eV_against_the_top_on_the_structures_mesh": -0.6, "parting_Si2–F3_Å": 1.61, "bonded": "Si to 2 Si"}, "top": {"eV_against_the_top_on_the_structures_mesh": 0.0, "parting_Si2–F3_Å": 2.09, "bonded": "Si to 1 Ni and 2 Si; F to 1 Si"}, "after": {"eV_against_the_top_on_the_structures_mesh": -0.52, "parting_Si2–F3_Å": 3.54, "bonded": "Si to 1 Ni and 2 Si; F to 1 Si"}}, "at_the_top": {"bonds_to_the_slab_Å": {"Si2–Si(s)": [2.37, 2.37], "Si2–Ni(s)": [2.45], "F3–Si(s)": [1.77]}, "own_bonds_Å": {"F1–Si2": 1.61, "Si2–F3": 2.09}, "bader_charge_e": -0.62, "bader_charges_e": {"F1": -0.85, "Si2": 1.11, "F3": -0.88}, "work_function_eV": {"clean": 4.74, "with_it": 5.03}, "d_band_centre_of_the_bonded_atoms_when_clean_eV": -2.67, "largest_move_of_a_slab_atom_Å": 0.24, "wavenumbers_cm-1": "160i 104 121 132 162 240 323 454 835", "structure_Å": "F1 0.00 0.00 3.04; Si2 0.03 0.01 1.43; F3 -1.77 -1.03 1.60; Ni(s) -0.47 -0.28 -0.96; Si(s) 1.49 -1.30 0.10; Si(s) -0.38 1.93 0.11; Si(s) -2.32 -1.34 -0.05"}}, "notes": ["No barrier was sought between the gas and its adsorbed state."], "run_times": ["a search for a fragment's poses with the learned potential PET-MAD (111 atoms): 612 s on 16 vCPUs (AMD EPYC).", "a search for a step's saddles with the learned potential PET-MAD (111 atoms): 1,100 s on 16 vCPUs (Intel Xeon).", "rev-vdW-DF2 search for a saddle and its ends in our DFT code, with the learned potential PET-MAD choosing the steps (111 atoms): 596 s on 16 vCPUs (AMD EPYC).", "rev-vdW-DF2 relaxation of a slab in our DFT code (108 atoms): 33 s on 16 vCPUs (AMD EPYC).", "rev-vdW-DF2 single point on a slab in our DFT code, with a search for lower electronic states, 3 runs (108 to 111 atoms): 26 to 305 s each on 16 vCPUs (AMD EPYC).", "r²SCAN+rVV10 single point on a slab in our DFT code, with a search for lower electronic states, 2 runs (108 to 111 atoms): 128 to 367 s each on 16 vCPUs (AMD EPYC, Intel Xeon).", "optB88-vdW single point on a slab in our DFT code, with a search for lower electronic states, 2 runs (108 to 111 atoms): 47 to 86 s each on 16 vCPUs (AMD EPYC, Intel Xeon).", "RPBE single point on a slab in our DFT code, with a search for lower electronic states, 2 runs (108 to 111 atoms): 45 to 155 s each on 16 vCPUs (AMD EPYC, Intel Xeon).", "searches for saddles and their ends with a learned potential, and not DFT (111 atoms): 22 s on one shared H100.", "rev-vdW-DF2 force constants of an adsorbate by finite differences in our DFT code (111 atoms): 267 s on 16 vCPUs (AMD EPYC)."]}